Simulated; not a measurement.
{"formula": "PbPdP2O7", "space_group": "Pnma", "property": "band gap", "method": {"name": "HSE06, without phonons or spin–orbit coupling, but for the values that name the coupling", "program": "dft", "known_error": "We have no test on such crystals, and in our tests on nine compounds of Pd, Pt or Ir without moments, none an oxide, fluoride or chloride, HSE06 missed the measured gap by 0.3 eV on average, either way."}, "notes": ["If this gap lies between the filled and the empty d levels of Pd, excitations within that shell can absorb light far below it.", "HSE06's band edges were sought on its k-mesh, at points where the ground state's bands lie at or near their edges, and where its own levels pointed to a narrower gap. So a place that symmetry doesn't fix is usually taken from those bands, and is only rough.", "The change that spin–orbit coupling makes to the gap is from HSE06 made self-consistent with it.", "Coordinates of k are in the reciprocal axes of the conventional cell."], "values": {"band_gap_eV": 2.54, "gap_type": "indirect, but nearly direct", "valence_top_at": "Γ", "conduction_bottom_at": "near k = (0, 0, 0.4)", "least_direct_gap_eV": 2.55, "least_direct_gap_at": "near k = (0, 0, 0.4)", "band_gap_with_spin_orbit_eV": 2.52, "least_direct_gap_with_spin_orbit_eV": 2.53}, "structure": {"cell": {"a": 13.504, "b": 5.989, "c": 7.402}, "sites": [["Pb", "4c", 0.2425, 0.25, 0.2589], ["Pd", "4a", 0, 0, 0], ["P", "4c", 0.1224, 0.25, 0.715], ["P", "4c", 0.4117, 0.25, 0.823], ["O", "4c", 0.023, 0.25, 0.5956], ["O", "4c", 0.2095, 0.25, 0.5915], ["O", "4c", 0.3387, 0.25, 0.9726], ["O", "8d", 0.0949, 0.5351, 0.2083], ["O", "8d", 0.1192, 0.0375, 0.8341]], "relaxed_in": "r²SCAN", "starting_structure": "a calculated one from the Materials Project"}, "ground_state": {"method": "r²SCAN", "program": "dft", "energy_above_hull_meV_per_atom": 0, "band_gap_eV": 0.94, "band_gap_with_spin_orbit_eV": 0.92, "magnetic_order": "none"}, "run_times": {"this_property": ["HSE06 single point with band energies (44 atoms, 24 k-points, bands at 6 k-points): 61 s on 32 vCPUs (Intel Xeon).", "HSE06 single point with band energies (44 atoms, 8 k-points, bands at 1 k-point): 26 s on 16 vCPUs (AMD EPYC).", "HSE06+SOC single point with band energies (44 atoms, 8 k-points, bands at 1 k-point): 2.1 min on 32 vCPUs (AMD EPYC).", "Together these used 1.8 vCPU-hours."]}}